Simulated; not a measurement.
{"formula": "Nb2SnC", "space_group": "P6_3/mmc", "property": "relaxed structure and ground state", "method": {"name": "PBE0", "program": "dft", "in_general": "The crystal is relaxed with density functional theory in a plane-wave PAW code, using PBE0, a hybrid functional with a quarter of exact exchange, with spin. DFT starts from a learned potential's guess (PET-MAD or PET-OMat) where that lies near the starting structure, and from the starting structure too where the guess goes far. A few collinear magnetic orders are tried wherever a moment survives, and the relaxation keeps the starting symmetry unless such an order lowers it. All this is at 0 K, for perfectly ordered crystals, without zero-point energy, spin–orbit coupling, a Hubbard U or long-range dispersion forces. Here r²SCAN relaxes each crystal first and searches its magnetic orders. PBE0 then relaxes it again on a coarser k-mesh, and its energy is corrected to the usual mesh by the change that r²SCAN shows between the two. In HSE06, where we tested it, that leaves an error of about 2 meV per atom in an insulator, and up to 20 in a metal. Where both functionals give a crystal no moments and a gap of over 0.15 eV, and r²SCAN shows that the coarser mesh displaces its structure, that is corrected in the same way."}, "notes": ["PBE0 began from r²SCAN's result, and ran on a coarser k-mesh. Its energy is corrected to the usual mesh by the change that r²SCAN shows between the two, which in a metal leaves it uncertain by 5 to 20 meV per atom."], "values": {"volume_Å3_per_atom": 15.62, "density_g_per_cm3": 8.41, "formation_energy_eV_per_atom": -0.552, "band_gap_eV": 0.0, "magnetic_order": "none"}, "structure": {"cell": {"a": 3.245, "c": 13.698}, "sites": [["Nb", "4f", "1/3", "2/3", 0.5826], ["Sn", "2c", "1/3", "2/3", 0.25], ["C", "2a", 0, 0, 0]], "relaxed_in": "PBE0", "starting_structure": "a calculated one from the Materials Project", "before_relaxation": {"space_group": "P6_3/mmc", "cell": {"a": 3.283, "c": 13.769}, "sites": [["Nb", "4f", "1/3", "2/3", 0.5833], ["Sn", "2c", "1/3", "2/3", 0.25], ["C", "2a", 0, 0, 0]]}}, "notes_on_the_results": {"notes": ["Relaxed Nb₂SnC: space group P6_3/mmc, 8 atoms in the primitive cell, 15.62 Å³ per atom, 8.41 g/cm³", "Neighbours: Nb has 3 C at 2.19 Å, 9 Nb (3 at 2.94 and 6 at 3.25 Å) and 3 Sn at 2.96 Å. Sn has 6 Nb at 2.96 Å and 6 Sn at 3.25 Å [anticuboctahedron]. C has 6 Nb at 2.19 Å [CNb₆ octahedron, angles 84 to 96°].", "Formation energy: −0.552 eV per atom, from bcc Nb (space group Im-3m), grey Sn (space group Fd-3m) and graphite (space group P6_3/mmc).", "Magnetism: no moments. No lower state with moments came from a search in r²SCAN, or from a start with high spins in PBE0.", "r²SCAN had relaxed the crystal to 15.91 Å³ per atom.", "Band gap (PBE0): none, so it is a metal."]}, "run_times": {"this_calculation": ["r²SCAN single point, 7 runs (8 atoms): from 4 s (128 k-points) to 21 s (900 k-points) on 4 vCPUs, summing to 63 s.", "r²SCAN relaxation, 2 runs (8 atoms, 4 steps): 15 s (432 k-points) and 22 s (900 k-points) on 4 vCPUs (Intel Xeon Platinum 8488C).", "PBE0 single point, 3 runs (8 atoms, 128 k-points): from 33 s to 91 s (spin-polarised) on 16 vCPUs, summing to 3.0 min.", "PBE0 relaxation (8 atoms, 128 k-points, 6 steps): 2.4 min on 16 vCPUs (Intel Xeon).", "Together these used 93 vCPU-minutes."]}}